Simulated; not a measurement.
{"formula": "La4Se7S", "space_group": "P1", "property": "Seebeck coefficient against doping and temperature", "of": {"carriers": "electrons"}, "method": {"name": "Boltzmann equation at a constant relaxation time, on HSE06's bands with spin–orbit coupling, as our own script fitted them to its levels and r²SCAN's", "program": "The DFT code and BoltzTraP2 26.3.1", "known_error": "In our tests on 16 doped crystals with gaps under 1 eV in r²SCAN, it missed 66 measured coefficients by 20 μV/K in the median, and nine in ten by under 70."}, "notes": ["BoltzTraP2 interpolated the bands from 609 k-points that symmetry leaves distinct, and misses further points near the edges by about 4 meV.", "Each mass is that of one parabolic band with as many electrons and the same conductivity or Seebeck coefficient. Those are of the electrons alone, and count the undoped crystal's own among them.", "The values without an axis are for grains of all orientations side by side. In so low a symmetry the axes are the conductivity's principal ones, which are found anew at each doping and temperature.", "While one sign of carrier conducts, the coefficient depends on how the relaxation time changes with energy, and not on its length. The second set of values has scattering in proportion to the density of states, which in doped crystals missed measurements by more, nearly always falling short, and sometimes had the wrong sign.", "The highest power factor is sought among the dopings of 10¹⁷ to 10²¹ per cm³ that give the coefficient the carriers' own sign, and leave the Fermi level within 0.5 eV of the gap.", "Doping only moves the Fermi level in the static crystal's bands, which is crude at 10²¹ per cm³. Phonon drag and polarons are left out, and whether the crystal can be so doped or so heated isn't calculated."], "caution": "Some of these results are doubtful; see the notes after them.", "values": {"seebeck_coefficient_microvolt_per_K": null}, "structure": {"cell": {"a": 4.236, "b": 8.482, "c": 8.53, "alpha": 89.85, "beta": 89.99, "gamma": 89.98}, "sites": [["La", "1a", 0, 0, 0], ["La", "1a", 0.0504, 0.5001, 0.9901], ["La", "1a", 0.4929, 0.2509, 0.5527], ["La", "1a", 0.5628, 0.7401, 0.5527], ["Se", "1a", 0.0188, 0.9987, 0.6403], ["Se", "1a", 0.1042, 0.7542, 0.2766], ["Se", "1a", 0.459, 0.9887, 0.2742], ["Se", "1a", 0.5191, 0.2483, 0.9088], ["Se", "1a", 0.5349, 0.7473, 0.9086], ["Se", "1a", 0.5988, 0.49, 0.2709], ["Se", "1a", 0.9531, 0.2584, 0.277], ["S", "1a", 0.0377, 0.499, 0.6393]], "relaxed_in": "r²SCAN+rVV10", "starting_structure": "a calculated one from the Materials Project"}, "ground_state": {"method": "r²SCAN+rVV10", "program": "dft", "energy_above_hull_meV_per_atom": 4, "magnetic_order": "none"}, "notes_on_the_results": {"notes": ["The fit to HSE06's levels misses by more than our check allows. So the figures are only a guide, and aren't counted as this crystal's values.", "The bands are r²SCAN's, corrected by a fit to HSE06's own levels at 62 k-points. Near the edges the fit misses a point that is left out of it by about 37 meV, on average.", "The bands have a gap of 0.54 eV, against a gap of 0.35 eV in r²SCAN with spin–orbit coupling. HSE06 was made self-consistent on a thin k-mesh, which can widen a narrow gap by about 0.05 eV. HSE06 places f bands only roughly, so these results would be unreliable if the narrow f bands of La lay near a band edge, which this calculation doesn't tell.", "Within 0.3 eV of their bottom, the conduction bands have minima at Γ (one valley).", "The undoped crystal's own electrons and holes change the coefficient by 10 μV/K or more up to 10¹⁸ per cm³ at 600 K and up to 10¹⁹ at 900 K, and the second set's often at heavier doping and lower temperature too. Those values, of which some even have their sign reversed, hang on the gap, and on giving electrons and holes the same relaxation time.", "The undoped values hang on the gap, and the coefficient above all on the assumption that electrons and holes have the same relaxation time. At 300, 600 and 900 K the two sets disagree even in its sign, so the bands alone don't settle it. At 300 K they hold only for a perfect crystal, since a real one's defects can outnumber so few carriers. At 300 K the coefficient can be tens of μV/K off, since the sums count no state over 18 kT from the Fermi level.", "A null Seebeck coefficient at one doping is where the Fermi level would lie over 0.5 eV beyond the gap, which wasn't calculated.", "The remaining notes are on the crystal's structure and ground state.", "In r²SCAN+rVV10, a gap as narrow as this crystal's is often half the real one, or less."]}, "run_times": {"this_property": ["r²SCAN single point (12 atoms, 32 k-points): 3 s on one H100 GPU.", "r²SCAN single point (12 atoms, 126 k-points): 38 s on 4 vCPUs (Intel Xeon Gold 6455B).", "r²SCAN single point with band energies, 2 runs (12 atoms, 72 k-points): 3 s (bands at 8 k-points) and 4 s (bands at 249 k-points) on one H100 GPU.", "r²SCAN single point with band energies, 2 runs (12 atoms, 72 k-points): 70 s (bands at 15 k-points) and 71 s (bands at 32 k-points) on 4 vCPUs (Intel Xeon).", "r²SCAN+SOC single point with band energies, 13 runs (12 atoms, 63 k-points): from 37 s (bands at 14 k-points) to 1.9 min (bands at 88 k-points) on 16 vCPUs (AMD EPYC), summing to 15 min.", "Gaussian-process model of a hybrid's correction to the bands, 5 runs: 2 to 3 s each on 4 vCPUs (AMD EPYC), summing to 11 s.", "HSE06+SOC single point with band energies, 4 runs (12 atoms, 12 k-points, light settings): from 4.9 min (bands at 18 k-points) to 5.7 min (bands at 12 k-points) on 16 vCPUs (AMD EPYC), summing to 21 min.", "BoltzTraP2, band interpolation and Boltzmann transport (12 atoms, 10 bands, 609 irreducible k-points): 30 s on 4 vCPUs (AMD EPYC).", "BoltzTraP2, band interpolation and search for valleys (12 atoms, 10 bands, 609 irreducible k-points): 27 s on 4 vCPUs (AMD EPYC).", "Together these used 9.8 vCPU-hours and 10 s of an H100."]}}